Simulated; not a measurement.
{"material": "amorphous Hf₆₃Zr₂₇Y₁₀ oxide", "nominal_atomic_percent": {"Hf": 21.36, "O": 66.1, "Y": 3.39, "Zr": 9.15}, "how_its_cells_were_made": "The learned potential PET-MAD-S 1.6 cooled 6 melts of about 101 atoms (starting temperature 4300 to 4500 K) at 95 to 99 K/ps, with its pressure corrected to DFT's, to 45% of their starting temperature, and then to 300 K in a few ps. VASP, in r²SCAN+rVV10 without spin, then relaxed each glass's atoms and volume at 0 K. Springs kept the hot anions from pairing. So fast a quench leaves more disorder than a real glass has, and the composition may really crystallise or unmix.", "cell": "Number 1 of 6. One cell's values scatter about the glass's.", "atoms_in_the_cell": {"Hf": 21, "O": 66, "Y": 4, "Zr": 9}, "structure": {"method": "A learned potential's quench, last relaxed in r²SCAN+rVV10 by our DFT code.", "cubic_cell_side_angstrom": 10.639, "positions_angstrom": {"Hf": [[0.98, 7.67, 7.21], [5.72, 8.92, 6.51], [7.04, 10.24, 8.97], [7.27, 0.85, 3.93], [5.67, 7.78, 1.39], [7.65, 7.83, 3.94], [10.03, 2.76, 4.73], [3.71, 7.82, 8.76], [4.12, 4.46, 0.54], [9.03, 9.95, 6.46], [4.92, 6.14, 5.14], [6.78, 4.72, 2.59], [8.46, 9.47, 1.26], [0.22, 9.62, 9.89], [0.32, 8.27, 4.18], [3.82, 9.8, 3.82], [10.02, 2.23, 8.24], [4.77, 1.5, 6.9], [9.56, 2.59, 1.48], [1.82, 4.97, 2.94], [2.42, 1.69, 10.03]], "O": [[1.66, 7.8, 9.67], [10.37, 1.54, 3.12], [1.09, 3.86, 4.46], [0.39, 2.08, 6.4], [5.86, 3.05, 7.49], [5.28, 0.47, 3.07], [4.0, 8.39, 2.39], [2.69, 0.9, 3.5], [7.85, 7.28, 0.87], [6.75, 7.33, 5.62], [3.27, 5.61, 4.1], [2.66, 3.67, 9.92], [8.07, 2.92, 3.62], [10.04, 5.64, 10.41], [5.64, 3.04, 1.84], [7.37, 9.75, 5.02], [2.02, 6.07, 7.81], [5.96, 1.88, 5.08], [9.37, 8.54, 2.9], [3.1, 3.67, 2.16], [0.85, 0.83, 8.95], [10.05, 0.05, 0.92], [8.82, 0.54, 8.06], [10.54, 9.28, 7.87], [6.03, 6.69, 3.25], [1.89, 10.03, 0.46], [8.69, 1.24, 5.44], [0.36, 9.9, 5.41], [6.84, 9.05, 2.6], [7.84, 0.87, 1.94], [3.95, 5.84, 9.44], [1.11, 6.95, 5.4], [8.37, 3.32, 7.84], [0.82, 6.81, 2.68], [8.69, 9.23, 9.85], [5.25, 9.16, 8.56], [10.01, 6.68, 8.06], [4.11, 10.45, 5.79], [6.6, 5.17, 6.45], [3.21, 2.32, 5.85], [4.9, 7.06, 7.26], [5.78, 4.3, 4.29], [6.42, 9.73, 0.32], [9.29, 7.94, 5.42], [1.76, 9.22, 3.02], [2.35, 5.84, 0.91], [7.72, 8.7, 7.58], [2.56, 8.91, 7.43], [6.32, 0.24, 7.18], [8.05, 4.06, 1.03], [5.52, 3.85, 9.84], [10.51, 4.31, 2.11], [5.54, 5.73, 1.15], [4.49, 8.2, 4.94], [3.39, 1.18, 8.31], [10.31, 8.06, 0.56], [6.79, 1.49, 9.9], [9.08, 4.3, 5.61], [4.09, 8.06, 0.09], [0.66, 3.86, 8.37], [3.9, 1.21, 0.59], [9.34, 2.51, 10.14], [1.03, 2.08, 0.9], [4.03, 4.8, 6.54], [8.43, 5.93, 3.27], [7.38, 5.72, 8.93]], "Y": [[4.18, 2.58, 3.76], [1.9, 0.35, 6.73], [1.99, 4.15, 6.44], [8.48, 6.21, 6.58]], "Zr": [[5.28, 5.05, 8.08], [9.72, 6.25, 1.72], [1.22, 0.53, 2.17], [5.8, 1.09, 1.03], [7.51, 3.5, 9.69], [7.19, 3.37, 5.88], [1.37, 5.36, 9.58], [8.73, 7.09, 9.59], [2.3, 8.02, 1.16]]}}, "density": {"method": "The volume that VASP's r²SCAN+rVV10 gave after the learned potential's quench.", "known_error": "It was 4% from the measured density (root mean square) in 45 oxide glasses and dense films.", "g_per_cm3": 8.25}, "thermal_conductivity": {"method": "Calculated by the harmonic theory of Allen and Feldman, in r²SCAN+rVV10 without spin, by our plane-wave PAW DFT code. That relaxed the cell's atoms again at its volume, to 0.003 eV/Å, and found its force constants by perturbation theory, at 500 eV and Γ. They were interpolated to 4×4×4 wavevectors, with the long-ranged forces of the Born charges. A mode's diffusivity sums its couplings to the others by the heat flux, and we gave that sum's delta function a Gaussian's standard deviation of 1.1 meV, which is four spacings of the lower half of the modes. The modes have Bose–Einstein statistics, and the structure is frozen at every temperature. Anharmonicity, the long free paths of sound waves, any electrons' heat and a film's interfaces are left out.", "known_error": "It usually reads low, and it failed its check on films. For about 55 bulk oxide glasses at room temperature, it gave a median 0.8 of the measured value, and 0.65 to 1.1 for eight in ten. About a quarter of those were measured as diffusivities, which we multiplied by our own heat capacities. For 19 oxide and nitride films the median was 0.8 too, but that range was 0.5 to 1.6, and it predicted the changes between one laboratory's films no better than assuming none. In–Zn and In–Ga–Zn oxides read 0.45 to 0.75, and no oxide of Hf or Zr could be checked. Other temperatures are nearly unchecked, and the cold values can be much lower still, as Si₃N₄'s was at 100 K.", "cautions": ["Some of these results are doubtful; see the notes after them."], "at_300_k_w_per_m_k": 0.963, "along_x_y_and_z_at_300_k_w_per_m_k": [0.939, 0.916, 1.04], "by_temperature_w_per_m_k": {"100 K": 0.487, "150 K": 0.671, "200 K": 0.804, "250 K": 0.898, "300 K": 0.963, "400 K": 1.04, "500 K": 1.09, "600 K": 1.11}, "notes_on_the_results": {"cautions": ["In this cell, some interpolated modes away from Γ are imaginary, and are left out."]}}, "dielectric_response": {"method": "Perturbation theory in r²SCAN+rVV10 by our DFT code, on a shifted 2×2×2 mesh, with the ions' part from the harmonic modes at Γ. One soft mode can dominate that part in a cell.", "known_error": "These weren't themselves checked against measurements. In 356 oxide cells both constants were a median 2% above those of a method in VASP, whose static constant erred by about 25% against measured oxides. That one was 1.6 to 1.8 times too high for five of nine films with much La or Zr, and only 0.4 to 0.6 of the four highest measured constants, those of Nb₂O₅, SrTa₂O₆, LaLuO₃ and a bismuth borate.", "electronic_dielectric_constant": 4.61, "static_dielectric_constant": 33.8, "mean_born_charges_e": {"Hf": 5.06, "O": -2.55, "Y": 4.03, "Zr": 5.1}}, "run_times": ["r²SCAN+rVV10 relaxation, perturbation theory with a field and Allen–Feldman sums in our DFT code (100 atoms): 816 s on 16 vCPUs (AMD EPYC)."]}